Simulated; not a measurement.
{"formula": "La5Y2In", "space_group": "Fmm2", "property": "orbital make-up of the electronic states", "method": {"name": "r²SCAN, with Löwdin's projections of the states", "program": "our DFT code", "known_error": "In our tests on 61 crystals, our DFT code and VASP agreed within 0.05 eV on a centre and 1 point on a share nine times in ten, but another choice of orbitals often changes a share by 10 to 60% of itself, and typically moves a centre by 0.1 eV, or by 0.3 for an early metal's d and 0.7 for a metal's p."}, "notes": ["Our DFT code projects the states on free atoms' orbitals, made orthogonal by Löwdin's method, and our own script averages over energy, so counts and shares are approximate.", "A shell's centre is the mean energy of the middle 80% of its filled states, over all its element's atoms, and its marks are the means around their 10% and 90% points. Its count includes its share of the bonds, so a formally empty shell has one too.", "Energies are from the Fermi level, and states are counted down to −12 eV, or −17 for La 5d, Y 4d, In 5s and In 5p. A shell may have gaps between its marks, so its centre is a mean and needn't be a level. Weight in a distant band can pull a mark far out, and the centre too.", "Densities of states are of both spins, and are converged to about 5%, except beside narrow peaks and in dips. Those at the Fermi level are averaged over about 0.1 eV, so beside a steep edge they take in its tail.", "The rest of the states lies in shells that aren't named, such as most elements' outer s, or in no orbital, as between the atoms. Most metals' empty p shells aren't projected on, so their neighbours' counts and shares take in part of that weight.", "The d shells of La and Y are wide enough to take in part of the neighbours' states, so their weight in the filled states and at the Fermi level can be too high.", "The f shell of La is empty in the free atom, so its count is mixed in from other states, and its weight in the filled states and at the Fermi level depends much on the projection.", "These states are calculated without spin–orbit coupling, which would split In 5p."], "structure": {"cell": {"a": 7.443, "b": 11.412, "c": 12.704}, "sites": [["La", "4a", 0, 0, 0], ["La", "8b", 0.25, 0.25, 0.0886], ["La", "8d", 0.2165, 0, 0.7563], ["Y", "8c", 0, 0.2255, 0.3464], ["In", "4a", 0, 0, 0.5048]], "relaxed_in": "r²SCAN", "starting_structure": "a calculated one from the Alexandria database"}, "values": {"filled_shells": {"La 5d": {"electrons_per_atom": 2.4, "centre_eV": -1.0, "lower_mark_eV": -2.4, "upper_mark_eV": -0.2}, "La 4f": {"electrons_per_atom": 0.1, "centre_eV": -0.6, "lower_mark_eV": -1.5, "upper_mark_eV": -0.1}, "Y 4d": {"electrons_per_atom": 1.8, "centre_eV": -0.85, "lower_mark_eV": -2.1, "upper_mark_eV": -0.2}, "In 5s": {"electrons_per_atom": 1.2, "centre_eV": -5.33, "lower_mark_eV": -5.6, "upper_mark_eV": -4.4}, "In 5p": {"electrons_per_atom": 2.2, "centre_eV": -1.34, "lower_mark_eV": -2.3, "upper_mark_eV": -0.4}}, "states_at_the_fermi_level_per_eV_per_atom": 1.44, "mean_states_per_eV_per_atom_in_ranges_from_the_fermi_level": {"−1.5 to 0 eV": 1.33, "−0.3 to 0 eV": 1.17, "0 to 0.3 eV": 1.33, "0 to 1.5 eV": 1.41}, "shares_at_the_fermi_level_percent": {"La 5d": 55, "Y 4d": 22, "La 4f": 7, "In 5p": 5, "the rest": 11}, "states_at_the_fermi_level_per_eV_per_atom_of_its_element": {"La 5d": 1.28, "La 4f": 0.16, "Y 4d": 1.25, "In 5s": 0.033, "In 5p": 0.63}}, "ground_state": {"method": "r²SCAN", "program": "our DFT code", "energy_above_hull_meV_per_atom": 26, "magnetic_order": "none"}, "notes_on_the_results": {"notes": ["Within 1.5 eV of the Fermi level the density of states, per eV and atom and averaged over about 0.1 eV, is highest (2.13) at the upper end of that range. Within 1.5 eV of the Fermi level it is lowest (0.80) at the lower end of that range."]}, "run_times": {"this_property": ["Our DFT code, r²SCAN single point with density of states (8 atoms, 7×7×7 k-mesh, 12×12×12 k-mesh for the density of states): 67 s on 16 vCPUs (AMD EPYC)."]}}